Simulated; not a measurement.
{"formula": "Ba4CaMg", "space_group": "P4/mmm", "property": "phonon-limited electrical resistivity", "method": {"name": "An attempt at harmonic phonons and their coupling to each spin's electrons by linear response in PBEsol, without spin–orbit coupling", "program": "dft", "known_error": "It leaves out magnons and disorder of the spins, and in our tests it gave 0.24 to 0.79 times the measured resistivities of seven magnets that are ordered at 300 K, and Fe's current a polarisation of 21%, against 77% measured in a film (arXiv:2412.20531)."}, "notes": ["It's in PBEsol since we don't run r²SCAN's linear response on magnets."], "caution": "The crystal's structure or ground state is in some doubt; see the notes after the results.", "structure": {"cell": {"a": 4.433, "c": 16.691}, "sites": [["Ba", "2g", 0, 0, 0.3739], ["Ba", "2h", 0.5, 0.5, 0.1678], ["Ca", "1a", 0, 0, 0], ["Mg", "1d", 0.5, 0.5, 0.5]], "relaxed_in": "r²SCAN", "starting_structure": "a calculated one from the Alexandria database"}, "values": {"resistivity_300K_microohm_cm": null}, "ground_state": {"method": "r²SCAN", "program": "dft", "energy_above_hull_meV_per_atom": 22, "magnetic_order": "antiferromagnetic"}, "notes_on_the_results": {"notes": ["No value is given. PBEsol loses its moments, so the response would be of another state than the ground state's. Either state may be the real one.", "The remaining notes are on the crystal's structure and ground state.", "DFT often gives a metal weak moments that the real one lacks, so this one's may not be real.", "In its magnetic order, a distortion shifts atoms by up to 0.02 Å, which is averaged out in the structure that is given."]}, "run_times": {"this_property": ["PBEsol single point (12 atoms, 18 k-points, spin-polarised): 14 s on 4 vCPUs (Intel Xeon).", "PBEsol relaxation, 4 runs (12 atoms): from 16 s (144 k-points, 2 steps) to 31 s (72 k-points, 6 steps) on 16 vCPUs (Intel Xeon), summing to 85 s.", "Together these used 24 vCPU-minutes."]}}